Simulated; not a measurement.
{"formula": "Ni5Pt6", "space_group": "P2/m", "property": "magnetocrystalline anisotropy and orbital moments", "method": {"name": "r²SCAN with spin–orbit coupling, in the projected form, by second variation, summed by tetrahedra, without the spins' canting", "program": "dft", "known_error": "On 20 ferromagnetic metals in our tests, given their measured structures and orders, it had the measured easy direction for 16 and the anisotropy constant within a factor of two for 10, but another order can reverse its sign. r²SCAN has no unique form for spins that can tilt. On 60 random magnets with small cells, in the DFT code but with smearing, older PAW data and coarser k-meshes, the spin–orbit part in its multicollinear form, which we trust less, differed from the projected form's by a median of 21%, and had the other sign for 6."}, "notes": ["The anisotropy field is 2K/M, the magnetic hardness is √(K/μ₀M²), and the bound on the energy product is for a coercivity as large as that field.", "With so heavy an element, second variation can be a third off a self-consistent result.", "The anisotropy is for 0 K, and includes the dipolar energy. We haven't tested the orbital moments against measurements.", "An element's sites are numbered as they come in the structure.", "The remaining notes are on the crystal's structure and ground state.", "Another structure of this formula, one from Alexandria in space group P1, lies 34 meV per atom below the crystal.", "r²SCAN can give a metal moments that are too large, or that the real one lacks, and can choose the wrong order."], "structure": {"cell": {"a": 4.43, "b": 5.392, "c": 6.455, "beta": 94.75}, "sites": [["Ni", "1a", 0, 0, 0], ["Ni", "2m", 0.3344, 0, 0.666], ["Ni", "2n", 0.335, 0.5, 0.6675], ["Pt", "2j", 0.5, 0.253, 0], ["Pt", "4o", 0.1647, 0.2529, 0.3302]], "relaxed_in": "r²SCAN", "starting_structure": "a calculated one from the Alexandria database"}, "values": {"anisotropy_constant_MJ_per_m3": 5.46, "anisotropy_energy_meV_per_magnetic_atom": 1.0, "easy_axis": "[301]", "direction_is_clear_of_the_k_point_error": true, "anisotropy_field_T": 26, "magnetic_hardness_parameter": 5.01, "bound_on_the_energy_product_kJ_per_m3": 54, "spin_magnetisation_T": 0.52, "orbital_moments_μB": {"spins along [301]": {"Ni1": 0.047, "Ni2": 0.052, "Ni3": 0.046, "Pt1": 0.084, "Pt2": 0.087}, "spins along [−0.62 0 1]": {"Ni1": 0.026, "Ni2": 0.024, "Ni3": 0.015, "Pt1": 0.114, "Pt2": 0.112}}}, "ground_state": {"method": "r²SCAN", "program": "dft", "energy_above_hull_meV_per_atom": 82, "magnetic_order": "ferromagnetic"}, "notes_on_the_results": {"notes": ["Spin–orbit coupling is added to the collinear state by second variation. In r²SCAN the spin moments within atomic spheres are Ni1 1.15, Ni2 1.01, Ni3 0.95, Pt1 0.39, Pt2 0.36 μB. The magnetic atoms are taken to be those of Ni1, Ni2 and Ni3.", "The easiest direction is [301]. Spins along [−0.62 0 1] cost 1.05 meV per magnetic atom more, and along b, the hardest, 1.08. The barrier between the first two is K = 5.46 MJ/m³, to within about 0.22 from the k-points and how they are summed.", "In meV per magnetic atom, the energy along [−0.62 0 1] less that along [301] is made of +1.12 from spin–orbit coupling in second variation with smearing, −0.08 from removing the smearing and +0.00 from the dipolar fields between the atoms (without a sample's shape). Half the change in each element's spin–orbit energy is Ni +0.17, Pt +0.86. That splits what two elements cause together equally between them, and would add up to the first part if second order were exact.", "Orbital moments are means over a site's atoms, projected on orthogonalised (Löwdin) atomic orbitals, in second variation, and positive where parallel to the atom's spin.", "The dipolar part is summed over the spin density of the run without spin–orbit coupling. It leaves out each atom's field on itself, taking an atom to be all the points that lie nearest to it.", "In its projected form, r²SCAN sees the spin density only along the direction that is being tested, so a tilt of the spins away from that direction has no exchange field. Symmetry lets the spins cant when they lie along some of these directions. The projected form leaves out the energy of that canting, which can exceed the whole anisotropy, and reverse its sign.", "The finest k-mesh has 8,505 points. The directions' energies are summed on it by tetrahedra, which have no smearing but converge more slowly with the k-mesh. The density, the spin and orbital moments and the elements' shares have a Gaussian smearing of 0.1 eV. The PAW data and the cutoff, of 627 eV, are the defaults of the DFT code."]}, "run_times": {"this_property": ["r²SCAN single point (11 atoms, 315 k-points, spin-polarised): 1.8 min on 8 vCPUs (Intel Xeon).", "NumPy and SciPy, dipolar sum over the spin density: 10 s on 8 vCPUs (Intel Xeon).", "r²SCAN single point with force-theorem magnetic anisotropy, continued from the converged state, 2 runs (11 atoms, 315 k-points, spin-polarised): 20 min (2,520-point k-mesh for the non-self-consistent bands) and 39 min (8,505-point k-mesh for the non-self-consistent bands) on 8 vCPUs (Intel Xeon).", "Together these used 8.2 vCPU-hours."]}}